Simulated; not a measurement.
{"formula": "Mn3Fe3Te2O16", "space_group": "P1", "property": "orbital make-up of the electronic states", "method": {"name": "r²SCAN+U (U = 1.7 eV on Mn and 2.5 eV on Fe), with Löwdin's projections of the states", "program": "our DFT code", "known_error": "In our tests on eleven compounds of Cr to Ni, VASP's U, which acts on other orbitals than our DFT code's, gave the d states 1 to 9 points more of the valence edge, in one made the lowest empty state another band's, and moved the d states' centre up by up to 0.4 eV and the anion's p down by up to 0.6 in the five where those were compared, while another choice of orbitals often changes a share by 10 to 60% of itself."}, "notes": ["Our DFT code projects the states on free atoms' orbitals, made orthogonal by Löwdin's method, and our own script averages over energy, so counts and shares are approximate.", "A shell's centre is the mean energy of the middle 80% of its filled states, over all its element's atoms, and its marks are the means around their 10% and 90% points. Its count includes its share of the bonds, so a formally empty shell has one too.", "What a shell has below the lowest energy that is counted, as in the 2s bands of N, O and F, is left out, so its count can be short.", "Energies are from the valence-band top, and states are counted down to −12 eV, or −17 for Te 5s. A shell may have gaps between its marks, so its centre is a mean and needn't be a level. Weight in a distant band can pull a mark far out, and the centre too.", "The U lowers the filled states of the shell that it acts on and raises the empty ones, so these figures depend on its size.", "The shares of the highest filled and the lowest empty state are means over any states that are degenerate with them. Those within 0.3 eV can differ, since a flatter band nearby can outweigh that state.", "The rest of the states lies in shells that aren't named, such as most elements' outer s, or in no orbital, as between the atoms. Most metals' empty p shells aren't projected on, so their neighbours' counts and shares take in part of that weight.", "These states are calculated without spin–orbit coupling, which would split Te 5p.", "The remaining notes are on the crystal's structure and ground state.", "In our tests on oxides, the gap in r²SCAN with a U missed measured ones by 0.5 eV on average, and was about as often too wide as too narrow.", "r²SCAN+U can choose the wrong magnetic order, or give one to a crystal that really has none."], "caution": "The crystal's structure or ground state is in some doubt; see the notes after the results.", "structure": {"cell": {"a": 5.883, "b": 5.925, "c": 9.127, "alpha": 91.4, "beta": 90.98, "gamma": 119.55}, "sites": [["Mn", "1a", 0, 0, 0], ["Mn", "1a", 0.009, 0.5078, 0.0051], ["Mn", "1a", 0.181, 0.3374, 0.5047], ["Fe", "1a", 0.4994, 0.0099, 0.0052], ["Fe", "1a", 0.6752, 0.8297, 0.5043], ["Fe", "1a", 0.6768, 0.336, 0.5007], ["Te", "1a", 0.1676, 0.8228, 0.2813], ["Te", "1a", 0.5, 0.5044, 0.7813], ["O", "1a", 0.012, 0.9859, 0.3937], ["O", "1a", 0.0197, 0.5118, 0.3947], ["O", "1a", 0.146, 0.8166, 0.9055], ["O", "1a", 0.1871, 0.3581, 0.8909], ["O", "1a", 0.2996, 0.1078, 0.1458], ["O", "1a", 0.3061, 0.674, 0.135], ["O", "1a", 0.342, 0.6325, 0.6351], ["O", "1a", 0.3437, 0.2099, 0.6372], ["O", "1a", 0.488, 0.9835, 0.3912], ["O", "1a", 0.4839, 0.4839, 0.4012], ["O", "1a", 0.6555, 0.8249, 0.8915], ["O", "1a", 0.6583, 0.3444, 0.8946], ["O", "1a", 0.7862, 0.6409, 0.648], ["O", "1a", 0.8536, 0.1834, 0.0921], ["O", "1a", 0.8596, 0.1781, 0.5935], ["O", "1a", 0.8709, 0.6516, 0.1423]], "relaxed_in": "r²SCAN+U (U = 1.7 eV on Mn and 2.5 eV on Fe)", "starting_structure": "a calculated one from the Alexandria database"}, "values": {"filled_shells": {"Mn 3d": {"electrons_per_atom": 4.8, "centre_eV": -4.22, "lower_mark_eV": -6.4, "upper_mark_eV": -1.6}, "Fe 3d": {"electrons_per_atom": 5.6, "centre_eV": -6.16, "lower_mark_eV": -7.6, "upper_mark_eV": -2.3}, "Te 5s": {"electrons_per_atom": 0.7, "centre_eV": -10.64, "lower_mark_eV": -10.9, "upper_mark_eV": -7.7}, "Te 5p": {"electrons_per_atom": 1.2, "centre_eV": -6.47, "lower_mark_eV": -7.7, "upper_mark_eV": -3.8}, "O 2p": {"electrons_per_atom": 5.0, "centre_eV": -3.49, "lower_mark_eV": -6.7, "upper_mark_eV": -1.3}}, "shares_within_0.3_eV_of_the_valence_band_top_percent": {"O 2p": 59, "Mn 3d": 31, "Fe 3d": 6, "Te 5p": 1, "the rest": 3}, "shares_within_0.3_eV_of_the_conduction_band_bottom_percent": {"Mn 3d": 45, "O 2p": 36, "Fe 3d": 9, "Te 5s": 2, "Te 5p": 2, "the rest": 6}, "shares_of_the_highest_filled_state_percent": {"O 2p": 58, "Mn 3d": 37, "Fe 3d": 1, "the rest": 3}, "shares_of_the_lowest_empty_state_percent": {"Mn 3d": 45, "O 2p": 34, "Fe 3d": 10, "Te 5s": 2, "Te 5p": 2, "the rest": 7}, "other_spins_edge_below_the_valence_band_top_eV": 0.5, "other_spins_edge_above_the_conduction_band_bottom_eV": 0.03, "top_and_bottom_have_opposite_spins": false}, "ground_state": {"method": "r²SCAN+U", "program": "our DFT code", "energy_above_hull_meV_per_atom": 106, "magnetic_order": "ferrimagnetic", "kind_of_order_is_decided_in_this_method": false}, "notes_on_the_results": {"notes": ["The remaining notes are on the crystal's structure and ground state.", "The magnetic order is undecided, since the lowest states are too close to rank with confidence.", "The gap depends on the order: in r²SCAN+U and on the same k-points, another state, with opposed spins and no net moment, has a gap that is 0.09 eV narrower.", "The electrons with a U may settle in several states, and this is the lowest that a search found in this cell."]}, "run_times": {"this_property": ["Our DFT code, r²SCAN+U single point with density of states (24 atoms, 75 k-points, 726-point k-mesh for the density of states, spin-polarised): 6.6 min on 16 vCPUs (AMD EPYC)."]}}